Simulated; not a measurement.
{"formula": "Sr4RhO6", "space_group": "R-3c", "property": "effective masses", "method": {"name": "r²SCAN without spin–orbit coupling or phonons, as the bare bands' conductivity masses, averaged over each edge's carriers at 300 K", "program": "The DFT code and BoltzTraP2 26.3.1", "known_error": "We have no test on magnets or on bands as narrow as its electrons', whose masses depend strongly on the functional, and whose real carriers often hop as small polarons."}, "notes": ["A carrier's mass is the harmonic mean over directions.", "The distance to the next band is the least at one k-point, among the states within 0.1 eV of the edge.", "The masses are averaged over magnetic domains.", "A density-of-states mass is that of one band with both spins which would hold as many carriers.", "The moments are held in their order, which a real crystal may have lost at 300 K. Another order, even of nearly the same energy, can halve or double a heavy mass.", "Coordinates of k are in the reciprocal axes of the conventional cell.", "The remaining notes are on the crystal's structure and ground state.", "r²SCAN can choose the wrong magnetic order, or give one to a crystal that really has none."], "caution": "Some of these results are doubtful; see the notes after them.", "structure": {"cell": {"a": 9.725, "c": 11.852}, "sites": [["Sr", "6a", 0, 0, 0.25], ["Sr", "18e", 0.3677, 0, 0.25], ["Rh", "6b", 0, 0, 0], ["O", "36f", 0.0267, 0.1842, 0.4009]], "relaxed_in": "r²SCAN", "starting_structure": "a calculated one from the Materials Project"}, "values": {"electron_mass_mₑ": 5.4, "electron_masses_by_direction_mₑ": {"in the ab plane": 5.5, "along c": 5.3}, "electron_density_of_states_mass_mₑ": 5.4, "effective_density_of_conduction_states_at_300_K_per_cm3": 3.2e+20, "conduction_bottom_at": "Γ", "distance_to_the_next_conduction_band_of_its_spin_eV": 0.0, "distance_to_the_conduction_bottom_of_the_other_spin_eV": 2.21, "hole_mass_mₑ": 2.5, "hole_masses_by_direction_mₑ": {"in the ab plane": 2.3, "along c": 3.3}, "hole_density_of_states_mass_mₑ": 3.2, "effective_density_of_valence_states_at_300_K_per_cm3": 1.5e+20, "valence_top_at": "near k = (0, 0.68, 0.38)", "distance_to_the_next_valence_band_of_its_spin_eV": 0.0, "distance_to_the_valence_top_of_the_other_spin_eV": 0.19}, "ground_state": {"method": "r²SCAN", "program": "dft", "energy_above_hull_meV_per_atom": 0, "magnetic_order": "ferromagnetic", "kind_of_order_is_decided_in_this_method": false}, "notes_on_the_results": {"notes": ["HSE06 puts the valence top at Γ, so the holes' masses may differ from these.", "The gap of these bands, 0.11 eV, is well under HSE06's, 1.47, but HSE06 can overstate the gaps of such compounds, so either may be the nearer.", "The real crystal may be a metal, without these band edges.", "The remaining notes are on the crystal's structure and ground state.", "The magnetic order is undecided, since the lowest states are too close to rank with confidence.", "A distortion to a lower symmetry strains the crystal by up to 0.8% and shifts atoms by up to 0.04 Å, which is averaged out in the structure that is given.", "Without a U, the gap in r²SCAN of a compound with moments on an open d shell can be several times too narrow.", "The ground state leaves out spin–orbit coupling, which is strong on Rh, and can change or remove the moments, and with them the order and any gap."]}, "run_times": {"this_property": ["r²SCAN single point with band energies, 6 runs (22 atoms, 128 k-points, spin-polarised): from 61 s (bands at 1 k-point) to 3.1 min (bands at 282 k-points) on 16 vCPUs (Intel Xeon), summing to 12 min.", "BoltzTraP2, band interpolation and Boltzmann transport (22 atoms, 9 bands, 569 irreducible k-points): 6 s on 4 vCPUs (Intel Xeon).", "Together these used 3.2 vCPU-hours."]}}